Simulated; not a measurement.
{"fragment": "IrF", "formula": "IrF", "covered_by": "B*, 24 in the cell, or 23.3 a nm²", "face": "Ir(111)", "about": "Part of a network of reactions for the thermal atomic layer deposition of Ir on itself. The slab was cut from the crystal at rev-vdW-DF2's lattice (a = 3.859 Å), and is 11.1 Å thick, with its lowest 67% of atoms held. In rev-vdW-DF2's tests of this slab with Cl, CO and an adatom, a finer k-mesh than the energies' moved an energy of adsorption by up to 0.02 eV (1.0%), a wider cell (where the site was the same) by 0.05 eV (2.3%), and more held layers by 0.06 eV (2.9%), where the percentages are of those energies' mean size.", "method": "Plane-wave PAW DFT in our DFT code. rev-vdW-DF2 made the structures and vibrations, from starts that learned potentials proposed, and r²SCAN+rVV10, optB88-vdW and RPBE are single points on those structures. optB88-vdW is close kin to rev-vdW-DF2, so their agreement shows little. RPBE has no dispersion, so it binds large fragments too weakly, to the slab and to each other. A star marks what is adsorbed. Energies are electronic, with no zero-point energy unless they say so. PET-MAD ran with D3 dispersion. The slab is Ir96, with its lowest 64 atoms held, in a cell of 1.03 nm² by 30 Å, with a dipole correction. Its k-mesh is 2×2 shifted for structures and 3×3 shifted for energies, which are extrapolated from a Gaussian smearing of 0.2 eV. Each energy had a search for lower electronic states. rev-vdW-DF2's also tested for a magnet, and the other methods have spin only where it found one. In a bond or a structure the slab's atoms are marked (s) and the layer's (l), and z is from the slab's highest atom under the layer alone. Atoms count as bonded within 1.22 times the sum of their covalent radii plus 0.1 Å, and hollows of different stacking aren't told apart. Wavenumbers are with the slab held still, so by the reduced mass the stretch of a bond to one of its atoms is too low, by up to about half where that atom is much the lighter. The layer is held still too, so the stretch of a heavy atom's bond to one of its light atoms can be several times too low. The layer serves as the surface. Its atoms stay near their places in the lowest arrangement found in which all touch the slab, and none of the slab's moves by over about 1.8 Å. Each energy is taken against that layer alone. Whatever the equation names is added to the whole layer. Whether such a layer would form, or last at a process's temperature, isn't tested here.", "the_layer_alone_in_rev-vdW-DF2": {"copies_by_their_bonds": {"B to 3 Ir": 10, "B to 2 Ir": 8, "B to 1 Ir": 5, "no bond to the slab": 1}, "contacts_of_bonding_length_between_copies": {"B–B": 40}}, "known_errors": ["Against 9 binding energies of H, O and small molecules on Ru, Rh and Ir, derived from measurements, the mean absolute error was 0.33 eV (29% of the mean size) in rev-vdW-DF2, 0.49 (43%) in r²SCAN+rVV10, 0.33 (29%) in optB88-vdW and 0.29 (25%) in RPBE. In rev-vdW-DF2, all of them were too strong. RPBE's error is mostly that of NH₃ and two alkanes, which it binds too weakly or not at all. In rev-vdW-DF2, 7 differences between them of over 0.2 eV (0.61 on average) were 25% off, and 100% had the right sign. So rev-vdW-DF2 missed our pass mark (0.2 eV and 25%, with differences under 50% off and 85% right in sign). Trends between faces are barely tested. No measured case had a halogen, a precursor or a large ligand, or was on Mo or a compound.", "In all 26 whole reactions that were checked against tabulated enthalpies (of metal halides, carbonyls and RuO₄), all four methods put the way from the gaseous precursor to the film too far uphill, by a mean 1.6 to 1.9 eV a molecule (47% to 57% of the mean size). Their spread doesn't show this error, and how it's shared among the steps is unknown.", "That check is of clean faces. Among spectators only two values were checked, water's binding among O on Ru and CO's barrier to burning among O on Rh (with 0.44 of a layer, against the measured 0.5), and the mean absolute error was 0.18 eV (20% of the mean size) in rev-vdW-DF2, 0.33 (37%) in r²SCAN+rVV10, 0.18 (21%) in optB88-vdW and 0.27 (30%) in RPBE. These are too few for a pass.", "A lower arrangement may exist. A fragment that is no step's reactant has seldom had such a start.", "Of 161 random states and tops on covered faces, a search twice as long from another seed found one lower by over 0.1 eV for 29 (18%), by 1.12 eV at most, and only a higher one for 25. It found one for 1 of the 2 that had none.", "In 14 random cases with no spin in the narrower cells, VASP's r²SCAN+rVV10 gave the saddles' heights over their two ends within 0.008 eV of this program's on average (1.0% of their mean size), and 0.04 eV at worst."], "search": "The learned potential PET-MAD relaxed 40 starts, and then 16 changes to the lowest. Another learned potential relaxed the lowest again, with more starts. DFT relaxed 5 of the proposed structures.", "reaction": "Ir(solid) + HF(g) → IrF* + 0.5 H2(g)", "its_energy_eV": {"covered": {"rev-vdW-DF2": -0.57, "r²SCAN+rVV10": -0.59, "optB88-vdW": -0.63, "RPBE": -0.66, "range": "0.09 eV, 15% of their mean size (0.06 eV without RPBE)", "signs": "agree"}, "clean": {"rev-vdW-DF2": 0.7, "r²SCAN+rVV10": 0.65, "optB88-vdW": 0.57, "RPBE": 0.7}}, "rise_from_the_clean_face_eV": {"rev-vdW-DF2": -1.27, "r²SCAN+rVV10": -1.24, "optB88-vdW": -1.21, "RPBE": -1.36, "range": "0.15 eV, 12% of their mean size (0.06 eV without RPBE)", "signs": "agree"}, "in_rev-vdW-DF2": {"bonded": "Ir to 4 B", "bonded_on_the_clean_face": "Ir to 3 Ir", "bonds_to_the_slab_Å": {"Ir1–B(l)": [2.01, 2.03, 2.06, 2.16]}, "own_bonds_Å": {"Ir1–F2": 1.92}, "bader_charge_e": -0.76, "bader_charges_e": {"Ir1": -0.16, "F2": -0.61}, "work_function_eV": {"the_layer_alone": 5.17, "with_it": 5.65}, "wavenumbers_cm-1": "59 65 136 170 209 576", "structure_Å": "Ir1 0.00 0.00 2.87; F2 -0.33 -0.85 4.56; B(l) 1.36 -0.81 1.56; B(l) 0.74 1.21 1.24; B(l) -1.01 1.25 1.66; B(l) -0.56 -0.87 1.12"}, "notes_on_the_results": {"doubts": ["IrF* moves an atom of the slab or the layer by 0.82 Å, so it doesn't simply lie on the face as that was cut."]}, "run_times": ["a search for a fragment's layers with the learned potential PET-MAD (120 atoms): 2,383 s on 16 vCPUs (AMD EPYC).", "anneals by molecular dynamics, and relaxations with a learned potential, and not DFT (120 atoms): 101 s on one shared H100.", "relaxations with a learned potential, and not DFT, 2 runs (120 to 122 atoms): 3 to 13 s each on one shared H100.", "rev-vdW-DF2 relaxation of a slab in our DFT code, 10 runs (120 to 122 atoms): 115 to 380 s each on 16 vCPUs (AMD EPYC, Intel Xeon).", "rev-vdW-DF2 single point on a slab in our DFT code, with a search for lower electronic states, 5 runs (120 to 122 atoms): 51 to 1,048 s each on 16 vCPUs (AMD EPYC, Intel Xeon).", "a search for a fragment's poses with the learned potential PET-MAD (122 atoms): 509 s on 16 vCPUs (Intel Xeon).", "r²SCAN+rVV10 single point on a slab in our DFT code, with a search for lower electronic states, 2 runs (120 to 122 atoms): 317 to 334 s each on 16 vCPUs (AMD EPYC).", "optB88-vdW single point on a slab in our DFT code, with a search for lower electronic states, 2 runs (120 to 122 atoms): 79 to 100 s each on 16 vCPUs (AMD EPYC).", "RPBE single point on a slab in our DFT code, with a search for lower electronic states, 2 runs (120 to 122 atoms): 70 to 206 s each on 16 vCPUs (AMD EPYC, Intel Xeon).", "rev-vdW-DF2 force constants of an adsorbate by finite differences in our DFT code (122 atoms): 344 s on 16 vCPUs (AMD EPYC)."]}